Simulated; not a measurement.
{"formula": "Pd2Ga3", "space_group": "P-3m1", "property": "optical response and colour of a metal", "method": {"name": "r²SCAN", "program": "dft", "known_error": "In our tests on 21 metals, its reflectance near 633 nm missed the measured one by 4 percentage points in the median, but by 19 to 28 in copper, TiN and AuAl₂, and in an earlier test by 38 in VN."}, "notes": ["The spectrum is that of independent particles, without local fields or spin–orbit coupling. The free electrons' damping isn't calculated, but taken as 0.1 eV. The transitions between bands are smeared by 0.1 eV, and their lifetimes, which would smooth peaks and dips, are left out.", "A reflectance is a flat surface's at normal incidence, and the colour is that of its mirror reflection in daylight. They and ε are means over polarisations. The film is free-standing and has that mean ε, and the sunlight is AM1.5G. The sphere is far smaller than the wavelength, and a value for a range is a mean over photon energy.", "The lowest plasmon is taken as the first energy at which ε₁ rises through zero with an ε₂ under 2, or under 5 if that zero is sharp. The strongest peak of energy loss can lie far higher. Over 8 eV ε₁ often grazes zero, so the plasmon can be many eV wide, and another zero could have counted. Its energy hasn't been tested against measurement."], "values": {"unscreened_plasma_energy_of_free_electrons_eV": 5.53, "least_unscreened_plasma_energy_over_polarisations_eV": 4.57, "polarisation_of_plasmon_and_onset": "across c", "lowest_plasmon_eV": 13.92, "interband_onset_eV": null, "reflectance_percent": {"450 nm": 55, "550 nm": 57, "633 nm": 55, "650 nm": 54}, "permittivity_at_633_nm": {"ε1": 2.9, "ε2": 24}, "interband_ε2": {"0.5 eV": 30, "0.75 eV": 31, "1 eV": 13, "1.25 eV": 13, "1.5 eV": 17, "2 eV": 24, "3 eV": 15, "5 eV": 6.1}, "colour_CIELAB": {"L*": 80, "a*": -1, "b*": 2, "C*": 2}, "sunlight_absorbed_by_an_opaque_piece_percent": 41, "daylight_through_a_10_nm_film_percent": 20, "width_of_hyperbolic_range_eV": 0.0, "absorption_of_a_small_sphere_in_water_um2_per_um3": {"400 to 700 nm": 14, "700 to 1350 nm": 6.6}, "mean_interband_ε2_from_800_to_2500_nm": 20}, "structure": {"cell": {"a": 4.254, "c": 5.174}, "sites": [["Pd", "2d", "1/3", "2/3", 0.1513], ["Ga", "1a", 0, 0, 0], ["Ga", "2d", "1/3", "2/3", 0.6387]], "relaxed_in": "r²SCAN", "starting_structure": "a calculated one from the Alexandria database"}, "ground_state": {"method": "r²SCAN", "program": "dft", "energy_above_hull_meV_per_atom": 0, "magnetic_order": "none"}, "notes_on_the_results": {"notes": ["The free electrons' plasma energy is 5.53 eV (5.9 across c and 4.6 along c). The plasmon is given for light polarised across c, where the crystal conducts best. That polarisation's ε₁ first rises through zero at 1.39 eV, but with an ε₂ of 13 that is too damped to count as a plasmon. The lowest zero that is sharp, or has little loss, is the plasmon at 13.92 eV.", "Up to 8 eV, the mean ε₂ of the transitions between bands has local peaks of 24 at 2.0 eV and 8.4 at 5.6 eV. For light polarised across c, the ε₂ of the transitions between bands is already over 1 at 0.3 eV, the lowest energy that is looked at, so no onset is given. A clear window, in which it stays under 1 just above the plasmon, is looked for only where the plasmon lies under 5 eV.", "At 633 nm, depending on the polarisation, it reflects 57% across c and 51% along c, a contrast of 6 points.", "Between 0.5 and 5 eV, a small sphere of it in water absorbs with its most prominent peak at 4.59 eV, where its cross-section for each volume is 70 μm² per μm³ and ε is −1.9 + 6.4i for the polarisation that absorbs most. The sphere's plasmon needs ε₁ near −3.5 and a small ε₂.", "From 2.01 eV to 2.73 eV, ε₁ is negative for one polarisation and positive for another, and that is the widest of several such stretches. But to count as hyperbolic it has to be larger in size than ε₂ in both, and no such range is 0.05 eV wide. Within that stretch it comes nearest at 2.21 eV, where ε is −4.5 + 22i across c and 4.7 + 23i along c."]}, "run_times": {"this_property": ["r²SCAN single point with independent-particle optics (5 atoms, 900 k-points, 74 bands, k·p interpolation between the k-points): 48 s on 4 vCPUs (AMD EPYC)."]}}